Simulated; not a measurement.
{"formula": "La7Sn3C2", "space_group": "Cmmm", "property": "relaxed structure and formation energy", "method": {"name": "r²SCAN", "program": "dft", "known_error": "On alloys and other crystals with few anions or none in our tests, it missed measured formation enthalpies by 0.05 eV per atom and volumes by 1.5% on average. Its competing phases and elements may have used any of our builds. Put on one zero, their energies agreed within 0.13 meV per atom in nine of ten, but about one magnetic run in fifty ended in another state."}, "notes": ["A learned potential took the relaxation's first steps, and DFT finished it. No distortion of lower symmetry was looked for, except any that an order of spins or orbitals brings, so the crystal may be unstable against one.", "The values with spin–orbit coupling rest on a further run, with no atom moved. All the others leave it out.", "The hull is built from a list of measured and predicted phases of these elements, in the same method. Most of those were relaxed by a learned potential and then loosely by DFT, which in a few left the potential's cell as it was.", "The states at the Fermi level are averaged over about 0.1 eV.", "A label such as La1 counts that element's sites, in the structure's order.", "Our list of phases has no other structure of this formula, so none was compared.", "r²SCAN puts grey tin, the reference for Sn, about 0.1 eV per atom too far below white tin, the metal (against the real difference in Mehl et al., arXiv:2010.07168). So a metal's formation energy can be about 0.1 eV too high for each Sn atom, as our fit to measured intermetallics also finds, with a wide scatter. That changes its energy above the hull only where elemental Sn is a competing phase."], "values": {"formation_energy_eV_per_atom": -0.636, "energy_above_hull_meV_per_atom": 48, "cohesive_energy_eV_per_atom": 5.01, "band_gap_eV": 0.0, "states_at_fermi_level_per_eV_per_atom": 0.56, "unenhanced_sommerfeld_coefficient_mJ_per_K2_per_mol_of_atoms": 1.31, "density_g_per_cm3": 6.45, "volume_Å3_per_atom": 29.01, "magnetic_order": "none", "formation_energy_with_spin_orbit_eV_per_atom": -0.638, "band_gap_with_spin_orbit_eV": 0.0, "states_at_fermi_level_with_spin_orbit_per_eV_per_atom": 0.55, "dimensions_of_bonding": 3, "is_polar": false, "nearest_neighbours_Å": {"La–C": 2.49, "La–Sn": 3.37}, "neighbours": {"La1, La3 and La4": "2 C at 2.54 to 2.78 Å (168 to 180° apart), 8 La at 3.56 to 3.77 Å and 4 Sn at 3.37 to 3.70 Å", "La2": "1 C at 2.49 Å, 6 La (2 at 3.66, 2 at 3.67 and 2 at 3.75 Å) and 6 Sn (4 at 3.66 and 2 at 3.83 Å)", "Sn1": "12 La (4 at 3.63, 4 at 3.65 and 4 at 3.70 Å) [cuboctahedron]", "Sn2": "10 La at 3.37 to 3.83 Å", "C": "6 La at 2.49 to 2.78 Å [CLa₆ octahedron, uneven bonds, angles 84 to 96°]"}, "lowest_mixture_of_other_formulas": [{"formula": "La3SnC", "space_group": "Pm-3m", "share_of_atoms": 0.707, "formation_energy_eV_per_atom": -0.616, "structure_is_from": "the Materials Project"}, {"formula": "La4Sn3", "space_group": "I-43d", "share_of_atoms": 0.254, "formation_energy_eV_per_atom": -0.931, "structure_is_by_analogy": true}, {"formula": "La4C7", "space_group": "P2_1/c", "share_of_atoms": 0.04, "formation_energy_eV_per_atom": -0.325, "structure_is_by_analogy": true}], "energy_above_that_mixture_meV_per_atom": 48}, "structure": {"cell": {"a": 5.263, "b": 26.17, "c": 5.055}, "sites": [["La", "2a", 0, 0, 0], ["La", "4i", 0, 0.2013, 0], ["La", "4i", 0, 0.3966, 0], ["La", "4j", 0, 0.0956, 0.5], ["Sn", "2c", 0.5, 0, 0.5], ["Sn", "4j", 0, 0.3113, 0.5], ["C", "4i", 0, 0.1061, 0]], "relaxed_in": "r²SCAN", "before_relaxation": {"source": "a calculated one from the Alexandria database", "space_group": "Cmmm", "cell": {"a": 5.256, "b": 26.036, "c": 5.064}, "sites": [["La", "2a", 0, 0, 0], ["La", "4i", 0, 0.2013, 0], ["La", "4i", 0, 0.3969, 0], ["La", "4j", 0, 0.0957, 0.5], ["Sn", "2c", 0.5, 0, 0.5], ["Sn", "4j", 0, 0.3097, 0.5], ["C", "4i", 0, 0.1059, 0]]}}, "notes_on_the_results": {"notes": ["The formation energy is relative to double hcp La, grey Sn and graphite.", "No lower state came from starting with parallel spins."]}, "run_times": {"relaxation_and_ground_state": ["The learned potential PET-MAD, first guess at the structure, which DFT may not use (12 atoms): 12 s on 4 vCPUs (AMD EPYC).", "r²SCAN single point, 5 runs (12 atoms): from 14 s (100 k-points, light settings) to 35 s (240 k-points) on 4 vCPUs (AMD EPYC), summing to 2.3 min.", "r²SCAN relaxation (12 atoms, 120 k-points, 6 steps): 21 s on 16 vCPUs (AMD EPYC).", "r²SCAN single point with band energies (12 atoms, 128 k-points, bands at 125 k-points): 24 s on 16 vCPUs (AMD EPYC).", "r²SCAN single point with density of states (12 atoms, 60 k-points, 480-point k-mesh for the density of states): 17 s on 16 vCPUs (AMD EPYC).", "r²SCAN+SOC single point with density of states (12 atoms, 60 k-points, 480-point k-mesh for the density of states): 47 s on 16 vCPUs (AMD EPYC).", "Together these used 39 vCPU-minutes."]}}